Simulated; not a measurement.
{"formula": "La2AgGaSe5", "space_group": "Cmc2_1", "property": "refractive index and optical absorption", "method": {"name": "r²SCAN+rVV10 by independent particles, moved to HSE06's gap, without excitons, local fields, phonons or spin–orbit coupling", "program": "dft", "known_error": "In our tests on 54 crystals with direct gaps over 1.2 eV, it missed the refractive index measured below the gap by 3% on average, while Abbe numbers were about a quarter too high, and absorption near the edge was often only half the measured."}, "notes": ["r²SCAN+rVV10 misplaces the f levels of La, so the transitions from or to them are unreliable.", "The onsets share the error of HSE06's gap. In our tests on 80 compounds of Cu or Ag, HSE06 missed the measured gap by 0.35 eV on average, and was usually too narrow.", "The remaining notes are on the crystal's structure and ground state.", "r²SCAN+rVV10 puts Cu's and Ag's filled d levels too high, so such a compound's gap is typically 0.6 to 1.1 eV too narrow, and can close."], "caution": "Some of these results are doubtful; see the notes after them.", "values": {"refractive_index_at_long_wavelengths": 2.89, "electronic_permittivity": 8.35, "refractive_index_at_589_nm": 3.28, "refractive_index_at_589_nm_by_polarisation": {"along a": 3.24, "along b": 3.29, "along c": 3.3}, "birefringence_at_long_wavelengths": 0.062, "birefringence_at_589_nm": 0.055, "abbe_number": null, "onset_of_direct_absorption_at_1_per_μm_eV": 1.76, "onset_above_band_gap_eV": 0.19, "onset_of_direct_absorption_at_10_per_μm_eV": 2.6, "direct_absorption_at_589_nm_per_μm": 3.9, "efficiency_of_an_ideal_solar_cell_0.5_μm_thick_by_direct_absorption_percent": 24.0}, "structure": {"cell": {"a": 4.09, "b": 18.306, "c": 11.898}, "sites": [["Ag", "4a", 0, 0.2245, 0], ["La", "4a", 0, 0.1214, 0.3393], ["La", "4a", 0, 0.1277, 0.7219], ["Ga", "4a", 0, 0.4315, 0.5717], ["Se", "4a", 0, 0.0409, 0.9642], ["Se", "4a", 0, 0.2909, 0.348], ["Se", "4a", 0, 0.3157, 0.6658], ["Se", "4a", 0, 0.3671, 0.0267], ["Se", "4a", 0, 0.4979, 0.748]], "relaxed_in": "r²SCAN+rVV10", "starting_structure": "a calculated one from the Alexandria database"}, "ground_state": {"method": "r²SCAN+rVV10", "program": "dft", "energy_above_hull_meV_per_atom": 25, "magnetic_order": "none"}, "notes_on_the_results": {"notes": ["Every transition is moved up by 0.48 eV, which makes the least direct gap 1.69 eV, as in HSE06. The band gap in HSE06 is 1.57 eV, and without phonons nothing is absorbed between the two.", "The transition across r²SCAN+rVV10's least direct gap, at Γ, is weak: its Kane energy 2|p|²/m is 0.71 eV, as a mean over polarisations (0.00 along a, 2.1 along b and 0.00 along c). That is summed over the 2 transitions within about 0.03 eV of the lowest. The first transition at that point whose mean Kane energy is 1 eV or more lies 0.27 eV higher.", "Some polarisation reaches 1 per μm at 1.71 eV, and at 1.91 eV all of them do, a spread of 0.20 eV. By axis, it is first reached at 1.91 eV along a, 1.71 eV along b and 1.81 eV along c.", "Up to 9 eV, the mean ε₂, smoothed by 0.1 eV, has a peak of 12 at 5.2 eV.", "Light of 589 nm lies above the direct gap, so the index there is the real part of a complex one, which we haven't tested and which can change fast with the wavelength. The mean index rises by 0.1212 from 656 to 486 nm, for an Abbe number of 18.8, which doesn't count, since the crystal absorbs at or near those wavelengths.", "Sunlight (AM1.5G) offers 26.6 mA/cm² above the band gap of 1.57 eV, of which a film 500 nm thick on a mirror, with no reflection at its front, absorbs 20.7 by direct transitions. With only the radiative loss of a perfect absorber with that gap, a film's efficiency would be 24.0%."]}, "run_times": {"this_property": ["HSE06 single point with band energies (18 atoms, 60 k-points, bands at 4 k-points): 62 s on 32 vCPUs (AMD EPYC).", "r²SCAN+rVV10 single point with independent-particle optics (18 atoms, 40 k-points, 20-point k-mesh for the optics, 264 bands, k·p interpolation between the k-points): 2.4 min on 4 vCPUs (AMD EPYC).", "r²SCAN+rVV10 single point with independent-particle optics (18 atoms, 40 k-points, 1 k-point for the optics, 75 empty bands): 76 s on 4 vCPUs (AMD EPYC).", "Together these used 48 vCPU-minutes."]}}